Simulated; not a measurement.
{"formula": "C6H24Cl6N3Sb", "space_group": "P-1", "property": "spin–orbit splittings at the band edges", "method": {"name": "r²SCAN with spin–orbit coupling", "program": "dft", "known_error": "In our tests on 11 semiconductors with no atom heavier than tellurium, r²SCAN's split-off energies were typically 5% under the measured ones (in Carrier and Wei, arXiv:cond-mat/0403409), while its gaps are usually too narrow, and its spin splittings have had only one test against measurement (Sakano et al., arXiv:1205.3005)."}, "notes": ["The bands, and so the gap, were made self-consistent with spin–orbit coupling, with no atom moved.", "The crystal has an inversion, which with time reversal keeps every level twofold, so no band's spins are split.", "Coordinates of k are in the reciprocal axes of the conventional cell.", "The remaining notes are on the crystal's structure and ground state.", "In a crystal of molecules, the gap in r²SCAN+rVV10 was typically 35 to 45% narrower than by G₀W₀ in our tests."], "structure": {"cell": {"a": 9.456, "b": 9.834, "c": 10.833, "alpha": 66.04, "beta": 77.92, "gamma": 77.37}, "sites": [["N", "2i", 0.0494, 0.4227, 0.3526], ["N", "2i", 0.3184, 0.0375, 0.6982], ["N", "2i", 0.4469, 0.5807, 0.6485], ["H", "2i", -0.0034, 0.6618, 0.6502], ["H", "2i", 0.0435, 0.4798, 0.8954], ["H", "2i", 0.0376, 0.509, 0.6157], ["H", "2i", 0.0713, 0.6596, 0.0176], ["H", "2i", 0.0623, 0.3241, 0.847], ["H", "2i", 0.1197, 0.3768, 0.425], ["H", "2i", 0.1828, 0.5842, 0.232], ["H", "2i", 0.1718, 0.0414, 0.8702], ["H", "2i", 0.2046, 0.4269, 0.1841], ["H", "2i", 0.2549, 0.9774, 0.679], ["H", "2i", 0.3082, 0.7756, 0.9212], ["H", "2i", 0.276, 0.5453, 0.8929], ["H", "2i", 0.2945, 0.1495, 0.637], ["H", "2i", 0.326, 0.8501, 0.0405], ["H", "2i", 0.3136, 0.3711, 0.8721], ["H", "2i", 0.3395, 0.1035, 0.8528], ["H", "2i", 0.3713, 0.6755, 0.6419], ["H", "2i", 0.3957, 0.5135, 0.6239], ["H", "2i", 0.3948, 0.3928, 0.9937], ["H", "2i", 0.4256, 0.5928, 0.2159], ["H", "2i", 0.4262, 1.0007, 0.6699], ["H", "2i", 0.4721, 0.8434, 0.9093], ["H", "2i", 0.4598, 0.4183, 0.1946], ["H", "2i", 0.4632, 0.39, 0.4243], ["Sb", "2i", 0.1725, 0.9854, 0.3533], ["C", "2i", 0.0161, 0.5958, 0.1173], ["C", "2i", 0.1254, 0.509, 0.2162], ["C", "2i", 0.2899, 0.0179, 0.8447], ["C", "2i", 0.3533, 0.8617, 0.9341], ["C", "2i", 0.361, 0.4504, 0.8924], ["C", "2i", 0.491, 0.5021, 0.7875], ["Cl", "2i", 0.0289, 0.8102, 0.3318], ["Cl", "2i", 0.1431, 0.8029, 0.6681], ["Cl", "2i", 0.2007, 0.1277, 0.1107], ["Cl", "2i", 0.2612, 0.4036, 0.5648], ["Cl", "2i", 0.3613, 0.1535, 0.3692], ["Cl", "2i", 0.3913, 0.8066, 0.3364]], "relaxed_in": "r²SCAN+rVV10", "starting_structure": "a calculated one from the Materials Project"}, "values": {"r²SCAN_gap_without_the_coupling_eV": 3.97, "r²SCAN_gap_with_the_coupling_eV": 3.88, "valence_top_at": "zone-boundary point k = (0.5, 0, 0.5)", "conduction_bottom_at": "zone-boundary point k = (0.5, 0, 0)", "valence_spin_splitting_meV": 0, "valence_spin_splitting_coefficient_α_eV_Å": 0, "conduction_spin_splitting_meV": 0, "conduction_spin_splitting_coefficient_α_eV_Å": 0}, "ground_state": {"method": "r²SCAN+rVV10", "program": "dft", "energy_above_hull_meV_per_atom": 38, "magnetic_order": "none"}, "notes_on_the_results": {"notes": ["Without the coupling, neither edge is a threefold level that lies clear of the other bands, so no split-off energy is given."]}, "run_times": {"this_property": ["r²SCAN single point, 2 runs (80 atoms): 14 s (48 k-points) and 17 s (12 k-points) on 16 vCPUs.", "r²SCAN single point with band energies, 2 runs (80 atoms, 12 k-points): 22 s (bands at 68 k-points) and 51 s (bands at 59 k-points) on 16 vCPUs.", "r²SCAN+SOC single point with band energies (80 atoms, 12 k-points, with a search for the band edges over many further k-points): 81 s on 16 vCPUs (Intel Xeon).", "Together these used 49 vCPU-minutes."]}}